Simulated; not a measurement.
{"material": "amorphous SiO₂/largely crystalline HfO₂ with an oxide layer of 50% Yb and 50% Zr, at 3.6×10¹⁴ cations/cm²", "family": "thinner and thicker dipole layers between amorphous silica and largely crystalline hafnia", "design": {"dopant": "Zr", "codopant": "Yb", "share": 50, "cations": 4}, "added_cations_1e14_per_cm2": {"Yb": 1.81, "Zr": 1.81}, "method": "Learned potentials made this structure. NEP89 quenched the two films, and PET-MAD relaxed them, and then, with every mass set to 25 u, melted the middle of the stack at 5000 K, held it at 3200 K for 4.5 ps, cooled it to 1400 K in 9 ps and then to 100 K, and relaxed it. r²SCAN in VASP at 420 eV (PAW, Γ point, dipole correction) then relaxed it for up to 12 steps, towards 0.12 eV/Å. Atoms tagged 0 stayed where the potentials put them, and those tagged 2 moved as one body. A threshold shift is the vacuum step of a blank, which is the same stack with a layer of HfO₂, less this stack's. The learned potential is poor for open 4f shells, so it melted Lu in place of Yb, and only the DFT relaxation tells the two apart. There Yb is trivalent, with its 4f electrons held in the core, so their levels are left out of the gap. Our DFT code has no PAW file of Eu, Gd or Yb with 4f in the core, so VASP calculated these cells. The undoped ones are our DFT code's. The blank's layer has as many cations as this one. What HSE06 adds to the blank is taken from a blank with eight. No cell was tested for whether bonds still join the silica to the hafnia.", "check_against_measurements": "At this dose the method failed its check. With La, Al and Y, mean shifts from the blank were 0.165 V off, where predicting no shift gives 0.166, though the three came out in the measured order. From the stack with no layer, which wasn't the check's zero, they were 0.05 V off. The measured values were interpolated or scaled from other doses, and the other elements and quantities are unchecked at this one. No measured shift was compared for Yb. No measured shift was compared for Zr.", "limits": "There is no silicon channel, gate metal or fixed charge, and the layer was put at the interface by hand. The potentials have no explicit long-range electrostatics. PET-MAD's energies favour large dipoles more than r²SCAN's do, so it probably exaggerates differences between layers. The slab's free faces can set its gap. The melt's height is fixed by an assumed volume for each oxide, which the added thickness mostly repeats.", "note": "This is one small glass. Its step scatters from glass to glass by 0.6 to 1.2 V, depending on the layer, so only the mean of many is a prediction. A state's shares are of its weight inside VASP's PAW spheres, and another division would give other shares.", "zero_of_the_shifts": "The blank only adds HfO₂ to HfO₂, which should shift nothing, yet its vacuum step lies 0.21 ± 0.05 V from that of the stack with no layer, for an unknown cause. So the zero of these shifts is unsure by about that much, and those from the blank were mostly more negative than the measured ones. This layer's mean shift is negative from the blank and positive from the stack with no layer, so the calculation doesn't show which way it moves a threshold.", "threshold_shift_of_all_cells_V": {"mean": -0.121, "standard_error": 0.069, "cells": 128, "mean_from_the_stack_with_no_layer": 0.092}, "r2SCAN": {"vacuum_step_hafnia_less_silica_eV": -1.522, "slab_gap_eV": 4.347, "highest_filled_state_shares": {"O": 0.93, "Si": 0.0, "Hf": 0.05, "Zr": 0.0, "Yb": 0.01}, "lowest_empty_state_shares": {"O": 0.15, "Si": 0.0, "Hf": 0.69, "Zr": 0.12, "Yb": 0.04}, "threshold_shift_V": 0.059, "largest_force_left_eV_per_angstrom": 0.909, "dopants": {"Yb": {"effective_coordination_number": 4.81, "oxygen_bond_angstrom": 2.227, "share_of_its_oxygens_on_Si": 0.36, "share_of_its_oxygens_on_Hf": 0.73}, "Zr": {"effective_coordination_number": 5.33, "oxygen_bond_angstrom": 2.121, "share_of_its_oxygens_on_Si": 0.6, "share_of_its_oxygens_on_Hf": 0.5}}, "Si_O_Si_bridges": 42, "oxygens_on_one_Si": 12, "O_O_bonds": 0}, "structure_from_the_learned_potentials": {"cell_angstrom": [10.5, 10.5, 28.0], "elements": "O Si O Si O O Si Si O Si O Si O O O O Si O O O O Si Si O O O Si O O O O O Si O O O O Si O O O O Si O O Si Si Si O O O Si O O Si O O O O O O Si Si O O O O O Si Si Si Si O O O O O Hf O Hf O Hf O O O O Hf O O O Hf O O O Hf Hf O O O O O Hf O O O Hf O O O O O Hf Hf Hf Hf Hf Hf O O Hf O O O O Hf Hf O Hf O O Hf O Hf O O O O Hf Hf Hf O O O O Zr O O O Yb Zr O Yb O O O", "tags": "11000111100000111010100001100110101010001001010000001100100111111111110012121112111122121221121111122122122212211212212221221212222211112212121111111111111", "positions_angstrom": [[2.506, 2.357, 18.422], [6.124, 2.571, 11.039], [5.775, 4.204, 5.648], [0.482, 7.724, 6.291], [7.397, 4.171, 7.658], [2.657, 3.964, 10.135], [5.811, 10.166, 11.13], [4.062, 6.94, 11.935], [4.68, 2.619, 10.303], [7.151, 4.893, 6.211], [1.87, 5.605, 8.526], [2.647, 4.184, 8.537], [4.549, 8.046, 6.549], [10.038, 4.964, 7.522], [7.118, 2.601, 9.764], [7.346, 5.304, 10.327], [6.428, 6.544, 9.888], [0.224, 9.252, 5.746], [7.556, 7.717, 9.86], [6.677, 8.81, 7.662], [6.001, 1.142, 11.809], [1.114, 0.074, 6.199], [10.056, 5.0, 5.891], [2.691, 8.866, 8.452], [0.391, 0.531, 7.567], [3.738, 5.707, 12.941], [3.163, 2.593, 10.837], [0.072, 7.45, 7.866], [1.223, 1.496, 5.418], [10.29, 5.61, 10.043], [0.397, 0.661, 12.213], [8.544, 4.627, 5.387], [2.958, 8.871, 10.098], [0.797, 4.043, 5.411], [2.091, 1.486, 10.297], [3.434, 2.932, 5.702], [6.783, 10.222, 9.833], [5.918, 7.465, 7.18], [4.088, 4.281, 7.801], [10.306, 6.548, 5.409], [5.45, 6.639, 11.162], [8.363, 1.619, 7.752], [0.286, 5.98, 8.547], [0.349, 3.151, 11.248], [2.669, 10.062, 6.252], [0.783, 3.181, 15.451], [9.507, 0.617, 8.375], [7.537, 9.067, 9.007], [5.611, 6.534, 8.472], [2.092, 7.518, 6.239], [8.942, 9.605, 8.479], [4.738, 3.371, 6.605], [6.542, 3.751, 12.123], [9.923, 1.172, 9.831], [7.131, 2.637, 8.142], [1.788, 3.089, 7.664], [0.877, 5.616, 12.448], [5.706, 2.26, 7.375], [6.842, 6.506, 6.243], [9.082, 4.72, 12.187], [4.318, 9.732, 10.548], [0.557, 1.585, 10.883], [7.505, 5.077, 11.936], [3.193, 2.452, 12.425], [7.543, 6.438, 12.929], [3.115, 7.348, 10.678], [4.165, 8.18, 12.967], [1.646, 9.378, 10.896], [0.834, 9.572, 12.318], [0.06, 4.72, 11.4], [1.808, 2.898, 6.027], [3.081, 8.616, 6.887], [8.924, 0.392, 18.997], [1.932, 8.92, 22.609], [5.79, 8.514, 15.19], [5.432, 8.918, 22.605], [5.183, 7.372, 18.028], [0.132, 4.994, 18.144], [2.881, 7.227, 15.496], [3.683, 2.521, 22.171], [5.035, 2.377, 17.678], [3.7, 3.946, 18.456], [1.876, 10.392, 18.913], [4.436, 3.633, 14.962], [3.685, 3.99, 20.78], [7.184, 3.989, 20.79], [7.168, 1.237, 18.486], [1.941, 6.477, 22.554], [1.827, 1.978, 15.886], [0.182, 3.993, 20.793], [7.182, 2.516, 22.176], [1.797, 3.812, 14.284], [3.813, 9.554, 16.986], [8.932, 6.476, 22.561], [6.935, 6.158, 18.3], [0.259, 1.115, 18.369], [1.789, 9.439, 13.652], [7.756, 7.993, 17.639], [5.46, 4.859, 19.003], [1.936, 3.669, 22.601], [7.186, 1.264, 20.59], [3.617, 0.704, 18.314], [3.691, 6.519, 20.595], [0.175, 1.267, 20.595], [6.811, 5.246, 16.561], [5.435, 5.108, 21.078], [0.18, 9.239, 20.796], [7.185, 6.517, 20.599], [9.05, 7.697, 15.044], [3.681, 9.238, 20.789], [8.93, 3.668, 22.609], [6.178, 3.441, 16.166], [8.408, 1.234, 15.456], [3.684, 7.77, 22.182], [3.494, 9.022, 14.57], [0.182, 7.772, 22.189], [8.932, 5.109, 21.085], [7.011, 2.413, 14.766], [5.434, 1.225, 22.541], [7.182, 7.769, 22.185], [3.681, 1.264, 20.59], [8.158, 10.18, 14.301], [7.184, 9.236, 20.791], [5.434, 6.474, 22.555], [9.568, 8.41, 16.804], [0.181, 2.521, 22.179], [5.49, 10.459, 18.892], [5.433, 10.352, 21.072], [0.184, 6.519, 20.604], [8.93, 8.92, 22.613], [1.931, 10.356, 21.078], [5.43, 3.667, 22.602], [5.85, 9.019, 17.126], [3.587, 5.146, 16.874], [10.378, 2.993, 18.166], [0.58, 4.614, 16.241], [1.931, 1.229, 22.546], [8.931, 10.356, 21.079], [7.271, 8.519, 13.836], [1.935, 5.109, 21.079], [7.158, 0.087, 16.846], [8.928, 1.226, 22.552], [10.082, 10.39, 16.779], [8.795, 5.369, 18.856], [3.114, 5.274, 14.757], [0.475, 7.173, 17.497], [10.105, 8.535, 12.426], [9.907, 2.49, 15.034], [2.972, 7.104, 17.652], [3.263, 2.097, 14.34], [4.136, 0.401, 14.608], [9.781, 6.698, 13.268], [7.759, 2.592, 17.234], [6.452, 9.156, 12.206], [2.038, 5.188, 18.922]]}, "structure_after_r2SCAN": {"cell_angstrom": [10.5, 10.5, 28.0], "elements": "O Si O Si O O Si Si O Si O Si O O O O Si O O O O Si Si O O O Si O O O O O Si O O O O Si O O O O Si O O Si Si Si O O O Si O O Si O O O O O O Si Si O O O O O Si Si Si Si O O O O O Hf O Hf O Hf O O O O Hf O O O Hf O O O Hf Hf O O O O O Hf O O O Hf O O O O O Hf Hf Hf Hf Hf Hf O O Hf O O O O Hf Hf O Hf O O Hf O Hf O O O O Hf Hf Hf O O O O Zr O O O Yb Zr O Yb O O O", "tags": "11000111100000111010100001100110101010001001010000001100100111111111110012121112111122121221121111122122122212211212212221221212222211112212121111111111111", "positions_angstrom": [[1.664, 1.878, 18.093], [6.084, 2.434, 11.019], [5.775, 4.204, 5.648], [0.482, 7.724, 6.291], [7.397, 4.171, 7.658], [2.696, 3.933, 10.131], [5.719, 10.084, 11.047], [3.92, 6.769, 11.884], [4.645, 2.474, 10.276], [7.151, 4.893, 6.211], [1.87, 5.605, 8.526], [2.647, 4.184, 8.537], [4.549, 8.046, 6.549], [10.038, 4.964, 7.522], [7.09, 2.554, 9.76], [7.29, 5.249, 10.282], [6.388, 6.52, 9.889], [0.224, 9.252, 5.746], [7.526, 7.696, 9.856], [6.677, 8.81, 7.662], [5.978, 1.011, 11.787], [1.114, 0.074, 6.199], [10.056, 5.0, 5.891], [2.691, 8.866, 8.452], [0.391, 0.531, 7.567], [3.509, 5.461, 12.76], [3.125, 2.509, 10.791], [0.072, 7.45, 7.866], [1.223, 1.496, 5.418], [10.338, 5.683, 10.095], [0.353, 0.725, 12.177], [8.544, 4.627, 5.387], [2.869, 8.863, 10.079], [0.797, 4.043, 5.411], [2.002, 1.494, 10.178], [3.434, 2.932, 5.702], [6.717, 10.209, 9.776], [5.918, 7.465, 7.18], [4.088, 4.281, 7.801], [10.306, 6.548, 5.409], [5.298, 6.482, 11.079], [8.363, 1.619, 7.752], [0.286, 5.98, 8.547], [0.299, 3.206, 11.146], [2.669, 10.062, 6.252], [-0.083, 2.806, 15.066], [9.507, 0.617, 8.375], [7.537, 9.067, 9.007], [5.611, 6.534, 8.472], [2.092, 7.518, 6.239], [8.942, 9.605, 8.479], [4.738, 3.371, 6.605], [6.492, 3.622, 12.092], [9.846, 1.168, 9.842], [7.131, 2.637, 8.142], [1.788, 3.089, 7.664], [0.771, 5.544, 12.643], [5.706, 2.26, 7.375], [6.842, 6.506, 6.243], [9.005, 4.743, 12.159], [4.189, 9.748, 10.526], [0.51, 1.636, 10.818], [7.403, 4.954, 11.872], [3.056, 2.254, 12.35], [7.292, 6.287, 12.852], [2.963, 7.349, 10.706], [4.138, 7.92, 13.021], [1.514, 9.409, 10.784], [0.774, 9.616, 12.225], [-0.001, 4.744, 11.432], [1.808, 2.898, 6.027], [3.081, 8.616, 6.887], [8.156, -0.122, 18.656], [1.096, 8.393, 22.234], [5.146, 8.161, 15.195], [4.596, 8.391, 22.23], [4.431, 6.814, 17.79], [-0.699, 4.555, 17.755], [2.155, 6.906, 15.048], [2.847, 1.994, 21.796], [4.193, 1.928, 17.409], [2.83, 3.527, 18.032], [1.097, 9.928, 18.541], [3.49, 3.105, 14.783], [2.849, 3.463, 20.405], [6.348, 3.462, 20.414], [6.406, 0.77, 18.155], [1.105, 5.95, 22.179], [0.875, 1.573, 15.622], [-0.654, 3.466, 20.418], [6.346, 1.989, 21.801], [1.014, 3.304, 13.916], [3.045, 8.861, 16.784], [8.095, 5.949, 22.186], [6.111, 5.568, 17.946], [-0.465, 0.731, 18.036], [1.834, 9.68, 13.484], [6.999, 7.447, 17.473], [4.606, 4.329, 18.639], [1.1, 3.142, 22.226], [6.35, 0.737, 20.215], [2.831, 0.276, 17.911], [2.854, 5.992, 20.22], [-0.662, 0.74, 20.22], [5.957, 4.7, 16.204], [4.599, 4.581, 20.702], [-0.656, 8.712, 20.42], [6.349, 5.99, 20.224], [8.377, 7.451, 14.938], [2.845, 8.711, 20.414], [8.094, 3.141, 22.234], [5.278, 2.9, 15.798], [7.641, 0.844, 15.194], [2.848, 7.243, 21.807], [3.204, 8.714, 14.647], [-0.654, 7.245, 21.814], [8.096, 4.582, 20.71], [6.127, 1.839, 14.467], [4.597, 0.698, 22.166], [6.346, 7.242, 21.81], [2.845, 0.737, 20.214], [7.465, 9.736, 14.134], [6.348, 8.709, 20.416], [4.598, 5.947, 22.18], [8.782, 8.121, 16.712], [-0.655, 1.994, 21.804], [4.684, 10.011, 18.558], [4.597, 9.825, 20.697], [-0.652, 5.992, 20.228], [8.094, 8.393, 22.238], [1.095, 9.829, 20.703], [4.594, 3.14, 22.227], [5.201, 8.493, 17.129], [2.654, 4.789, 16.496], [9.576, 2.584, 17.764], [-0.302, 4.26, 15.823], [1.094, 0.702, 22.171], [8.094, 9.829, 20.704], [6.531, 8.115, 13.706], [1.099, 4.582, 20.704], [6.509, -0.467, 16.636], [8.092, 0.699, 22.177], [9.369, 10.053, 16.471], [7.972, 4.828, 18.507], [2.342, 4.878, 14.264], [-0.284, 6.842, 17.192], [10.152, 8.503, 12.512], [9.038, 2.134, 14.607], [2.175, 6.769, 17.25], [2.348, 1.471, 14.114], [3.588, 0.187, 15.037], [9.508, 6.73, 13.3], [6.931, 2.111, 16.887], [6.246, 8.908, 11.971], [1.158, 4.648, 18.581]]}, "run_times": ["melt and quench of 2 cells with the learned potential PET-MAD, 64 runs (155 atoms): 2,494 to 3,785 s each on 4 vCPUs (AMD EPYC, Intel Xeon).", "r²SCAN relaxation in VASP, 128 runs (155 atoms): 905 to 5,719 s each on 16 vCPUs (AMD EPYC, Intel Xeon).", "HSE06 single point in VASP, 4 runs (155 atoms): 1,157 to 1,692 s each on 16 vCPUs (AMD EPYC, Intel Xeon)."]}